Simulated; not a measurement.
{"formula": "Y6Ga2Al", "space_group": "P-62m", "property": "Bader charges", "method": {"name": "r²SCAN, with Bader's analysis of the density", "program": "our DFT code", "known_error": "In our tests on over 100 crystals, our DFT code's and VASP's mean charges of an element differed by 0.01 e in the median, and by about 0.3 e at most, in perchlorates, where our DFT code's match a calculation with all the electrons."}, "notes": ["Sites are numbered by element in the order of the structure's list, and are given only where an element's atoms differ by 0.05 e or more.", "A Bader charge is not an oxidation state: in a salt it's usually smaller, and in an alloy it also counts how the atoms share the space.", "Our own script averages the atoms' charges, and gives any maximum of the density on a bond between two like atoms of a non-metal or metalloid to those atoms.", "Electrons between the atoms, as in an electride, count as an atom's unless the density has a maximum there.", "The remaining notes are on the crystal's structure and ground state.", "r²SCAN can give a metal moments that are too large, or that the real one lacks, and can choose the wrong order."], "caution": "The crystal's structure or ground state is in some doubt; see the notes after the results.", "structure": {"cell": {"a": 8.055, "c": 4.349}, "sites": [["Y", "3f", 0.2643, 0, 0], ["Y", "3g", 0.5938, 0, 0.5], ["Ga", "2c", "1/3", "2/3", 0], ["Al", "1b", 0, 0, 0.5]], "relaxed_in": "r²SCAN", "starting_structure": "a calculated one from the Alexandria database"}, "values": {"mean_charges_e": {"Y": 1.25, "Ga": -2.41, "Al": -2.7}, "charges_of_unlike_sites_e": {"Y1": 1.19, "Y2": 1.32}, "mean_basin_volumes_Å3": {"Y": 20.8, "Ga": 39.4, "Al": 40.7}}, "ground_state": {"method": "r²SCAN", "program": "our DFT code", "energy_above_hull_meV_per_atom": 42, "magnetic_order": "ferromagnetic"}, "notes_on_the_results": {"notes": ["The remaining notes are on the crystal's structure and ground state.", "The crystal lies 42 meV per atom above another structure of this formula, one from Alexandria in space group Immm."]}, "run_times": {"this_property": ["Our DFT code, r²SCAN single point with Bader charges (9 atoms, 432 k-points, spin-polarised): 2.5 min on 4 vCPUs (Intel Xeon)."]}}